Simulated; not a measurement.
{"formula": "C4H5O4NS", "space_group": "P-1", "property": "effective masses", "method": {"name": "r²SCAN+rVV10 without spin–orbit coupling or phonons, as the bare bands' conductivity masses, averaged over each edge's carriers at 300 K", "program": "The DFT code and BoltzTraP2 26.3.1"}, "notes": ["A carrier's mass is the harmonic mean over directions.", "The distance to the next band is the least at one k-point, among the states within 0.1 eV of the edge.", "Coordinates of k are in the reciprocal axes of the conventional cell.", "The remaining notes are on the crystal's structure and ground state.", "In a crystal of molecules, the gap in r²SCAN+rVV10 was typically 35 to 45% narrower than by G₀W₀ in our tests."], "structure": {"cell": {"a": 6.135, "b": 7.371, "c": 7.602, "alpha": 61.88, "beta": 74.1, "gamma": 77.75}, "sites": [["C", "2i", 0.1378, 0.2514, 0.2685], ["C", "2i", 0.2183, 0.4475, 0.1167], ["C", "2i", 0.2676, 0.5863, 0.1644], ["C", "2i", 0.3187, 0.8005, 0.0256], ["H", "2i", 0.0744, 0.0635, 0.5858], ["H", "2i", 0.1872, 0.9077, 0.0666], ["H", "2i", 0.2184, 0.4902, 0.9598], ["H", "2i", 0.3247, 0.8319, 0.8697], ["H", "2i", 0.4803, 0.8254, 0.0413], ["O", "2i", 0.0515, 0.1405, 0.2304], ["O", "2i", 0.2414, 0.2822, 0.7165], ["O", "2i", 0.2674, 0.5387, 0.3635], ["O", "2i", 0.4467, 0.7608, 0.5509], ["N", "2i", 0.149, 0.1957, 0.4671], ["S", "2i", 0.3207, 0.2994, 0.5155]], "relaxed_in": "r²SCAN+rVV10", "starting_structure": "a measured one from the Crystallography Open Database"}, "values": {"electron_mass_mₑ": 3.6, "electron_masses_by_direction_mₑ": {"at 7° from the normal to the ac plane": 1.6, "at 11° from c": 5.8, "at 8° from a": 24}, "electron_density_of_states_mass_mₑ": 7.0, "effective_density_of_conduction_states_at_300_K_per_cm3": 4.7e+20, "conduction_bottom_at": "zone-boundary point k = (0.5, 0, 0.5)", "distance_to_the_next_conduction_band_eV": 0.12, "hole_mass_mₑ": 6.2, "hole_masses_by_direction_mₑ": {"at 4° from [10−1]": 3.6, "at 2° from [1−11]": 7.8, "at 12° from [110]": 13}, "hole_density_of_states_mass_mₑ": 7.7, "effective_density_of_valence_states_at_300_K_per_cm3": 5.4e+20, "valence_top_at": "Γ", "distance_to_the_next_valence_band_eV": 0.2}, "ground_state": {"method": "r²SCAN+rVV10", "program": "dft", "energy_above_hull_meV_per_atom": 266, "magnetic_order": "none"}, "notes_on_the_results": {"notes": ["The remaining notes are on the crystal's structure and ground state.", "Its volume ends 6% smaller than in the measured structure from which it began. The calculation leaves out thermal and zero-point expansion."], "on_the_method": {"known_error": "We have no test on crystals of molecules or on bands as narrow as its electrons' and holes', whose masses depend strongly on the functional, and whose real carriers often hop as small polarons."}}, "run_times": {"this_property": ["r²SCAN+rVV10 single point with band energies, 6 runs (30 atoms, 36 k-points): from 6 s (bands at 1 k-point) to 24 s (bands at 320 k-points) on 16 vCPUs (AMD EPYC), summing to 80 s.", "BoltzTraP2, band interpolation and Boltzmann transport (30 atoms, 4 bands, 638 irreducible k-points): 11 s on 4 vCPUs (AMD EPYC).", "Together these used 22 vCPU-minutes."]}}